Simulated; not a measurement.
{"formula": "Sr3Rh4Si4", "space_group": "I-43m", "property": "electric field gradients and quadrupole couplings", "method": {"name": "r²SCAN", "program": "dft", "known_error": "In our tests on 74 crystals, 83 quadrupole couplings of various elements lay typically 10% from the measured ones, and within 25% four times in five, though small ones can be far off."}, "notes": ["The gradients are for atoms at rest. Vzz is the tensor's principal value of largest size. A coupling is the size of eQVzz/h, for the isotope's tabulated quadrupole moment Q (Stone, IAEA, INDC(NDS)-0833, 2021)."], "caution": "Some of these results are doubtful; see the notes after them.", "values": {"sites": {"Sr": {"Vzz_1e21_V_per_m2": -16.3, "asymmetry": 0.0, "Vzz_axis": "along ⟨100⟩", "isotope": "87Sr", "quadrupole_coupling_size_MHz": 121, "highest_NQR_line_MHz": 20.1}, "Rh": {"Vzz_1e21_V_per_m2": -1.92, "asymmetry": 0.0}, "Si": {"Vzz_1e21_V_per_m2": -3.99, "asymmetry": 0.0}}}, "structure": {"cell": {"a": 7.562}, "sites": [["Sr", "6b", 0, 0.5, 0.5], ["Rh", "8c", 0.1374, 0.1374, 0.1374], ["Si", "8c", 0.3177, 0.3177, 0.3177]], "relaxed_in": "r²SCAN", "starting_structure": "a calculated one from the Alexandria database"}, "ground_state": {"method": "r²SCAN", "program": "dft", "energy_above_hull_meV_per_atom": 43, "magnetic_order": "none"}, "notes_on_the_results": {"notes": ["Among the atoms of Sr, Vzz lies along 3 different directions.", "At Rh and Si, a coarser mesh of k-points may change the gradient by up to a quarter, or by 0.04 × 10²¹ V/m² where it is small."]}, "run_times": {"this_property": ["r²SCAN single point with electric field gradients, 2 runs (11 atoms): 12 s (8×8×8 k-mesh) and 18 s (10×10×10 k-mesh) on 4 vCPUs (AMD EPYC)."]}}